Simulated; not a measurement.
{"formula": "C9H11Cl3N2O3", "space_group": "P-1", "property": "refractive index and optical absorption", "method": {"name": "r²SCAN+rVV10 by independent particles, moved to HSE06's gap, without excitons, local fields, phonons or spin–orbit coupling", "program": "dft", "known_error": "In our tests on three crystals of molecules or rare-gas atoms the refractive index was 6 to 9% too high, partly because their relaxed cells are denser than the measured ones."}, "notes": ["Local fields, which are strong in a molecule or a molecular ion, would lower the index most along its bonds, and can halve the birefringence, though they hardly changed a carbonate's.", "The onsets rest on HSE06's gap, which is too narrow in such crystals, and leave out excitons, which lower a real edge and so take back much of that error, or reverse it. In our two tests, that gap lay 0.3 and 0.4 eV above the measured edge of absorption.", "The remaining notes are on the crystal's structure and ground state.", "In a crystal of molecules, the gap in r²SCAN+rVV10 was typically 35 to 45% narrower than by G₀W₀ in our tests."], "values": {"refractive_index_at_long_wavelengths": 1.68, "electronic_permittivity": 2.83, "refractive_index_at_589_nm": 1.71, "refractive_index_at_589_nm_by_polarisation": {"at 55° from b": 1.58, "at 36° from b": 1.73, "at 38° from c": 1.8}, "birefringence_at_long_wavelengths": 0.201, "birefringence_at_589_nm": 0.219, "abbe_number": 36, "onset_of_direct_absorption_at_1_per_μm_eV": 4.91, "onset_above_band_gap_eV": 0.06, "onset_of_direct_absorption_at_10_per_μm_eV": 5.32, "direct_absorption_at_589_nm_per_μm": 0, "efficiency_of_an_ideal_solar_cell_0.5_μm_thick_by_direct_absorption_percent": 0.0}, "structure": {"cell": {"a": 8.081, "b": 8.478, "c": 9.45, "alpha": 102.07, "beta": 103.94, "gamma": 95.38}, "sites": [["C", "2i", 0.1521, 0.0649, 0.385], ["C", "2i", 0.1854, 0.2761, 0.9695], ["C", "2i", 0.2485, 0.119, 0.9968], ["C", "2i", 0.2722, 0.5167, 0.4939], ["C", "2i", 0.2715, 0.975, 0.3341], ["C", "2i", 0.2976, 0.7142, 0.74], ["C", "2i", 0.3181, 0.9964, 0.2025], ["C", "2i", 0.3374, 0.8531, 0.4052], ["C", "2i", 0.3473, 0.6869, 0.5923], ["H", "2i", 0.1321, 0.4961, 0.4732], ["H", "2i", 0.1576, 0.7032, 0.7186], ["H", "2i", 0.1622, 0.0162, 0.9138], ["H", "2i", 0.177, 0.8556, 0.5386], ["H", "2i", 0.3027, 0.4987, 0.3859], ["H", "2i", 0.3244, 0.4254, 0.5506], ["H", "2i", 0.341, 0.6226, 0.7998], ["H", "2i", 0.355, 0.8347, 0.8119], ["H", "2i", 0.3796, 0.1197, 0.9852], ["H", "2i", 0.4877, 0.7039, 0.6136], ["H", "2i", 0.4731, 0.8167, 0.2708], ["O", "2i", 0.2398, 0.1103, 0.1436], ["O", "2i", 0.418, 0.9191, 0.1452], ["O", "2i", 0.4563, 0.7761, 0.36], ["N", "2i", 0.0528, 0.1389, 0.4278], ["N", "2i", 0.2853, 0.814, 0.5169], ["Cl", "2i", 0.0214, 0.7134, -0.003], ["Cl", "2i", 0.1719, 0.274, 0.7784], ["Cl", "2i", 0.3308, 0.4496, 0.0894]], "relaxed_in": "r²SCAN+rVV10", "starting_structure": "a measured one from the Crystallography Open Database"}, "ground_state": {"method": "r²SCAN+rVV10", "program": "dft", "energy_above_hull_meV_per_atom": 299, "magnetic_order": "none"}, "notes_on_the_results": {"notes": ["Every transition is moved up by 1.08 eV, which makes the least direct gap 4.91 eV, as in HSE06. The band gap in HSE06 is 4.85 eV, and without phonons nothing is absorbed between the two.", "The transition across r²SCAN+rVV10's least direct gap, at Γ, is weak: its Kane energy 2|p|²/m is 0.15 eV, as a mean over polarisations. The first transition at that point whose mean Kane energy is 1 eV or more lies 0.50 eV higher.", "The polarisations' onsets lie close together: their spread, from where one reaches 1 per μm to where all do, is 0.08 eV.", "Up to 12 eV, the mean ε₂, smoothed by 0.1 eV, has 8 peaks, of which the lowest in energy and the most prominent are 3.6 at 5.5 eV, 1.6 at 6.0 eV, 2.0 at 8.3 eV and 2.4 at 9.4 eV.", "The remaining notes are on the crystal's structure and ground state.", "Its volume ends 9% smaller than in the measured structure from which it began. The calculation leaves out thermal and zero-point expansion."]}, "run_times": {"this_property": ["HSE06 single point with band energies (56 atoms, 12 k-points, bands at 7 k-points): 31 s on 32 vCPUs (Intel Xeon).", "r²SCAN+rVV10 single point with independent-particle optics (56 atoms, 36 k-points, 238 bands, k·p interpolation between the k-points): 97 s on 16 vCPUs (Intel Xeon).", "r²SCAN+rVV10 single point with independent-particle optics (56 atoms, 36 k-points, 1 k-point for the optics, 87 empty bands): 81 s on 16 vCPUs (Intel Xeon).", "Together these used 64 vCPU-minutes."]}}